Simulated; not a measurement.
{"formula": "La3Pt2Ge4", "space_group": "C2/m", "property": "plasma frequency and Fermi velocity", "method": {"name": "r²SCAN", "program": "The DFT code and BoltzTraP2 26.3.1", "known_error": "In our tests on 28 metals, its plasma frequencies missed the measured ones by 13% in the median and were mostly too high, most of all in the magnets Fe and FeSn, at 1.7 and 2.6 times the measured."}, "notes": ["BoltzTraP2 interpolated the bands from 2023 irreducible k-points. The sums over the Fermi surface are at 300 K, without spin–orbit coupling. The plasma frequency is Drude's, unscreened. All electrons are taken to have one mean free path λ, which isn't calculated. Correlations that make electrons heavier are left out."], "caution": "The crystal's structure or ground state is in some doubt; see the notes after the results.", "structure": {"cell": {"a": 11.365, "b": 4.389, "c": 8.765, "beta": 110.7}, "sites": [["La", "2a", 0, 0, 0], ["La", "4i", 0.3824, 0, 0.3197], ["Pt", "4i", 0.3329, 0, 0.6887], ["Ge", "4i", 0.1247, 0, 0.414], ["Ge", "4i", 0.2757, 0, 0.9366]], "relaxed_in": "r²SCAN", "starting_structure": "a calculated one from the Alexandria database"}, "values": {"plasma_frequency_eV": 2.88, "rms_fermi_velocity_1e5_m_per_s": 3.83, "resistivity_times_mean_free_path_1e-16_ohm_m2": 24.7, "lowest_plasma_frequency_eV": 2.17, "highest_plasma_frequency_eV": 3.33, "resistivity_times_mean_free_path_along_best_axis_1e-16_ohm_m2": 17.9, "resistivity_times_mean_free_path_along_worst_axis_1e-16_ohm_m2": 38.2}, "ground_state": {"method": "r²SCAN", "program": "dft", "energy_above_hull_meV_per_atom": 85, "magnetic_order": "none"}, "notes_on_the_results": {"notes": ["The plasma frequency is 3.33 eV along b, 3.02 along [10−1] and 2.17 at 16° from [101], with a root mean square of 2.88. On their own k-mesh, these sums have 0.49 states per eV and atom at the Fermi level.", "The resistivity times λ is 17.9 × 10⁻¹⁶ Ω m² along b, 25.3 at 5° from [10−1] and 38.2 at 11° from [101], with a harmonic mean of 24.7.", "The remaining notes are on the crystal's structure and ground state.", "Started from a learned potential's guess instead, DFT relaxes the crystal into another form, with space group C2/m and 23.30 Å³ per atom, which is 85 meV per atom lower.", "The crystal lies 85 meV per atom above another structure of this formula, one built by analogy with a form of Ac₃Pt₂Ge₄, in space group C2/m too but with its atoms arranged differently."]}, "run_times": {"this_property": ["r²SCAN single point with band energies, 8 runs (9 atoms, 240 k-points): from 13 s (bands at 128 k-points) to 55 s (bands at 1,012 k-points) on 16 vCPUs (Intel Xeon), summing to 4.4 min.", "BoltzTraP2, band interpolation and Boltzmann transport, 4 runs (9 atoms, 5 bands): from 2 s (128 irreducible k-points) to 18 s (2,023 irreducible k-points) on 4 vCPUs (AMD EPYC), summing to 29 s.", "Together these used 72 vCPU-minutes."]}}